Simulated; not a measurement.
{"formula": "La2SbS", "space_group": "R-3m", "property": "optical response and colour of a metal", "method": {"name": "r²SCAN+rVV10", "program": "dft", "known_error": "In our tests on 21 metals, its reflectance near 633 nm missed the measured one by 4 percentage points in the median, but by 19 to 28 in copper, TiN and AuAl₂, and in an earlier test by 38 in VN."}, "notes": ["The spectrum is that of independent particles, without local fields or spin–orbit coupling. The free electrons' damping isn't calculated, but taken as 0.1 eV. The transitions between bands are smeared by 0.1 eV, and their lifetimes, which would smooth peaks and dips, are left out.", "A reflectance is a flat surface's at normal incidence, and the colour is that of its mirror reflection in daylight. They and ε are means over polarisations. The film is free-standing and has that mean ε, and the sunlight is AM1.5G. The sphere is far smaller than the wavelength, and a value for a range is a mean over photon energy.", "r²SCAN+rVV10 misplaces the f levels of La, so the transitions from or to them are unreliable.", "The lowest plasmon is taken as the first energy at which ε₁ rises through zero with an ε₂ under 2, or under 5 if that zero is sharp. The strongest peak of energy loss can lie far higher."], "values": {"unscreened_plasma_energy_of_free_electrons_eV": 3.56, "least_unscreened_plasma_energy_over_polarisations_eV": 3.43, "polarisation_of_plasmon_and_onset": "none, as they are those of the mean ε", "lowest_plasmon_eV": 1.26, "interband_onset_eV": null, "width_of_clear_window_above_plasmon_eV": 0.0, "reflectance_percent": {"450 nm": 32, "550 nm": 29, "633 nm": 26, "650 nm": 26}, "permittivity_at_633_nm": {"ε1": 5.9, "ε2": 5.3}, "interband_ε2": {"0.5 eV": 23, "0.75 eV": 9.3, "1 eV": 4.1, "1.25 eV": 2.3, "1.5 eV": 3.2, "2 eV": 5.1, "3 eV": 7.8, "5 eV": 6.7}, "colour_CIELAB": {"L*": 61, "a*": -5, "b*": -5, "C*": 7}, "sunlight_absorbed_by_an_opaque_piece_percent": 63, "daylight_through_a_10_nm_film_percent": 53, "width_of_hyperbolic_range_eV": 0.0, "absorption_of_a_small_sphere_in_water_um2_per_um3": {"400 to 700 nm": 13, "700 to 1350 nm": 14}, "mean_interband_ε2_from_800_to_2500_nm": 7.0}, "structure": {"cell": {"a": 4.399, "c": 21.365}, "sites": [["La", "6c", 0, 0, 0.2433], ["Sb", "3a", 0, 0, 0], ["S", "3b", 0, 0, 0.5]], "relaxed_in": "r²SCAN+rVV10", "starting_structure": "a calculated one from the Alexandria database"}, "ground_state": {"method": "r²SCAN+rVV10", "program": "dft", "energy_above_hull_meV_per_atom": 39, "magnetic_order": "none"}, "notes_on_the_results": {"notes": ["The free electrons' plasma energy is 3.56 eV (3.4 across c and 3.8 along c). With the transitions between bands, the lowest plasmon lies at 1.26 eV, where the mean ε₁ rises through zero and ε₂, with the free electrons' part, is 3.0. With such a loss a zero counts only if its width is under a fifth of its energy, and this one's width is 0.25 eV, which depends on the assumed damping. By axis, the lowest plasmons are: 1.26 eV across c and none under 8 eV (a zero at 1.25 eV is too damped) along c.", "Up to 8 eV, the mean ε₂ of the transitions between bands has local peaks of 23 at 0.5 eV, 8.7 at 2.6 eV and 8.0 at 6.2 eV. It is already over 1 at 0.3 eV, the lowest energy that is looked at, so no onset is given. It is over 1 at the plasmon, so no clear window, in which it would stay under 1, opens there.", "At 633 nm, depending on the polarisation, it reflects 25% across c and 28% along c, a contrast of 2 points by the unrounded values.", "Between 0.5 and 5 eV, a small sphere of it in water absorbs with its most prominent peak at 1.15 eV, where its cross-section for each volume is 32 μm² per μm³ and ε is −3.0 + 3.6i for the polarisation that absorbs most. By 5 eV that cross-section has risen further, to 42. The sphere's plasmon needs ε₁ near −3.5 and a small ε₂.", "From 6.31 eV to 6.67 eV, ε₁ is negative for one polarisation and positive for another, and that is the widest of several such stretches. But to count as hyperbolic it has to be larger in size than ε₂ in both, and no such range is 0.05 eV wide. Within that stretch it comes nearest at 6.52 eV, where ε is −1.2 + 7.1i across c and 0.68 + 6.9i along c."]}, "run_times": {"this_property": ["r²SCAN+rVV10 single point with independent-particle optics (4 atoms, 500 k-points, 79 bands, k·p interpolation between the k-points): 38 s on 4 vCPUs (AMD EPYC)."]}}